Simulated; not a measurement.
{"formula": "Nb5Te8", "space_group": "P312", "property": "band gap", "method": {"name": "HSE06, without phonons or spin–orbit coupling", "program": "dft", "known_error": "In our tests HSE06 left no gap in two magnets that are measured to have one of about 1 eV or more."}, "notes": ["The calculation keeps the crystal's symmetry, so it could miss a gap that needs orbitals or charges to order, or atoms to pair.", "Spin–orbit coupling, which is left out, can open a gap in a partly filled 4d or 5d shell.", "The remaining notes are on the crystal's structure and ground state.", "r²SCAN+rVV10 can give a metal moments that are too large, or that the real one lacks, and can choose the wrong order."], "caution": "The crystal's structure or ground state is in some doubt; see the notes after the results.", "structure": {"cell": {"a": 6.472, "c": 27.737}, "sites": [["Nb", "1a", 0, 0, 0], ["Nb", "2g", 0, 0, 0.1246], ["Nb", "2g", 0, 0, 0.3783], ["Nb", "2h", "1/3", "2/3", 0.1271], ["Nb", "2h", "1/3", "2/3", 0.2523], ["Nb", "2h", "1/3", "2/3", 0.3771], ["Nb", "2i", "2/3", "1/3", 0.1259], ["Nb", "2i", "2/3", "1/3", 0.3783], ["Te", "6l", 0.0013, 0.3427, 0.0617], ["Te", "6l", 0.0016, 0.3349, 0.5576], ["Te", "6l", 0.3321, 0.0084, 0.1902], ["Te", "6l", 0.3335, 0.0072, 0.6865]], "relaxed_in": "r²SCAN+rVV10", "starting_structure": "a guess, made by putting other elements into another crystal's structure, and relaxing or resizing it with learned potentials"}, "values": {"band_gap_eV": 0.0}, "ground_state": {"method": "r²SCAN+rVV10", "program": "dft", "energy_above_hull_meV_per_atom": 20, "band_gap_eV": 0.0, "band_gap_with_spin_orbit_eV": 0.0, "magnetic_order": "ferrimagnetic", "kind_of_order_is_decided_in_this_method": false}, "notes_on_the_results": {"notes": ["Neither spin has a gap at the Fermi level in HSE06.", "The remaining notes are on the crystal's structure and ground state.", "The magnetic order is undecided, since the lowest states are too close to rank with confidence."]}, "run_times": {"this_property": ["HSE06 single point with band energies, 2 runs (39 atoms, 9 k-points, bands at 3 k-points, spin-polarised): 7.8 to 9.1 min each on 32 vCPUs (Intel Xeon).", "PBEsol+U single point, 2 runs (39 atoms, 9 k-points, spin-polarised): 8.3 to 15 min each on 4 vCPUs (Intel Xeon).", "PBEsol+U single point, 6 runs (39 atoms, 9 k-points, spin-polarised): 10 to 30 min each on 16 vCPUs (Intel Xeon), summing to 1.9 h.", "PBEsol+U search for the lowest filling of the orbitals (39 atoms, 9 k-points, spin-polarised, light settings): 69 min on 16 vCPUs (Intel Xeon).", "Together these used 60 vCPU-hours."]}}